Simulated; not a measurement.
{"formula": "Y6Sb3TeSe2", "space_group": "C2/m", "property": "orbital make-up of the electronic states", "method": {"name": "r²SCAN+rVV10, with Löwdin's projections of the states", "program": "our DFT code", "known_error": "In our tests on 61 crystals, our DFT code and VASP agreed within 0.05 eV on a centre and 1 point on a share nine times in ten, but another choice of orbitals often changes a share by 10 to 60% of itself, and typically moves a centre by 0.1 eV, or by 0.3 for an early metal's d and 0.7 for a metal's p."}, "notes": ["Our DFT code projects the states on free atoms' orbitals, made orthogonal by Löwdin's method, and our own script averages over energy, so counts and shares are approximate.", "A shell's centre is the mean energy of the middle 80% of its filled states, over all its element's atoms, and its marks are the means around their 10% and 90% points. Its count includes its share of the bonds, so a formally empty shell has one too.", "Energies are from the Fermi level, and states are counted down to −17 eV. A shell may have gaps between its marks, so its centre is a mean and needn't be a level. Weight in a distant band can pull a mark far out, and the centre too.", "Densities of states are of both spins, and are converged to about 5%, except beside narrow peaks and in dips. Those at the Fermi level are averaged over about 0.1 eV, so beside a steep edge they take in its tail.", "The rest of the states lies in shells that aren't named, such as most elements' outer s, or in no orbital, as between the atoms. Most metals' empty p shells aren't projected on, so their neighbours' counts and shares take in part of that weight.", "The d shell of Y is wide enough to take in part of the neighbours' states, so its weight in the filled states and at the Fermi level can be too high.", "These states are calculated without spin–orbit coupling, which would split Sb 5p, Se 4p and Te 5p."], "structure": {"cell": {"a": 18.561, "b": 4.274, "c": 8.525, "beta": 102.79}, "sites": [["Y", "4i", 0.1695, 0, 0.0787], ["Y", "4i", 0.1714, 0, 0.5926], ["Y", "4i", 0.4951, 0, 0.2407], ["Sb", "2a", 0, 0, 0], ["Sb", "4i", 0.3366, 0, 0.6678], ["Te", "2c", 0, 0, 0.5], ["Se", "4i", 0.3318, 0, 0.1653]], "relaxed_in": "r²SCAN+rVV10", "starting_structure": "a calculated one from the Alexandria database"}, "values": {"filled_shells": {"Y 4d": {"electrons_per_atom": 2.1, "centre_eV": -3.44, "lower_mark_eV": null, "upper_mark_eV": -0.5}, "Sb 5s": {"electrons_per_atom": 1.5, "centre_eV": -9.98, "lower_mark_eV": -10.4, "upper_mark_eV": -9.1}, "Sb 5p": {"electrons_per_atom": 3.9, "centre_eV": -3.03, "lower_mark_eV": -4.5, "upper_mark_eV": -2.1}, "Te 5s": {"electrons_per_atom": 1.6, "centre_eV": -12.88, "lower_mark_eV": -13.0, "upper_mark_eV": -12.3}, "Te 5p": {"electrons_per_atom": 4.5, "centre_eV": -4.53, "lower_mark_eV": -5.7, "upper_mark_eV": -2.9}, "Se 4p": {"electrons_per_atom": 4.7, "centre_eV": -5.03, "lower_mark_eV": -5.8, "upper_mark_eV": -3.8}}, "states_at_the_fermi_level_per_eV_per_atom": 0.36, "mean_states_per_eV_per_atom_in_ranges_from_the_fermi_level": {"−1.5 to 0 eV": 0.17, "−0.3 to 0 eV": 0.31, "0 to 0.3 eV": 0.4, "0 to 1.5 eV": 0.66}, "shares_at_the_fermi_level_percent": {"Y 4d": 81, "Sb 5p": 7, "Se 4p": 3, "Te 5p": 2, "the rest": 7}, "states_at_the_fermi_level_per_eV_per_atom_of_its_element": {"Y 4d": 0.59, "Sb 5s": 0.004, "Sb 5p": 0.097, "Te 5s": 0.007, "Te 5p": 0.082, "Se 4p": 0.058}}, "ground_state": {"method": "r²SCAN+rVV10", "program": "our DFT code", "energy_above_hull_meV_per_atom": 21, "magnetic_order": "none"}, "notes_on_the_results": {"notes": ["Part of Y 4d lies far down, among the s bands, which pull its lower mark down to −8.8 eV, so that isn't given as a value.", "Within 1.5 eV of the Fermi level the density of states, per eV and atom and averaged over about 0.1 eV, is highest (1.00) at the upper end of that range. Within 1.5 eV of the Fermi level it is lowest (0.059) at −1.40 eV."]}, "run_times": {"this_property": ["Our DFT code, r²SCAN+rVV10 single point with density of states (12 atoms, 405 k-points, 2,048-point k-mesh for the density of states): 2.0 min on 16 vCPUs (AMD EPYC)."]}}